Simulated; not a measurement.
{"formula": "La3PtSe2", "space_group": "Immm", "property": "optical response and colour of a metal", "method": {"name": "r²SCAN+rVV10", "program": "dft", "known_error": "In our tests on 21 metals, its reflectance near 633 nm missed the measured one by 4 percentage points in the median, but by 19 to 28 in copper, TiN and AuAl₂, and in an earlier test by 38 in VN."}, "notes": ["The spectrum is that of independent particles, without local fields or spin–orbit coupling. The free electrons' damping isn't calculated, but taken as 0.1 eV. The transitions between bands are smeared by 0.1 eV, and their lifetimes, which would smooth peaks and dips, are left out.", "A reflectance is a flat surface's at normal incidence, and the colour is that of its mirror reflection in daylight. They and ε are means over polarisations. The film is free-standing and has that mean ε, and the sunlight is AM1.5G. The sphere is far smaller than the wavelength, and a value for a range is a mean over photon energy. The dip is the lowest clear local minimum from 390 to 750 nm, and its place is only rough.", "r²SCAN+rVV10 misplaces the f levels of La, so the transitions from or to them are unreliable.", "The lowest plasmon is taken as the first energy at which ε₁ rises through zero with an ε₂ under 2, or under 5 if that zero is sharp. The strongest peak of energy loss can lie far higher. Over 8 eV ε₁ often grazes zero, so the plasmon can be many eV wide, and another zero could have counted. Its energy hasn't been tested against measurement."], "structure": {"cell": {"a": 4.164, "b": 6.237, "c": 13.118}, "sites": [["La", "2a", 0, 0, 0], ["La", "4i", 0, 0, 0.3469], ["Pt", "2d", 0.5, 0, 0.5], ["Se", "4j", 0.5, 0, 0.1712]], "relaxed_in": "r²SCAN+rVV10", "starting_structure": "a calculated one from the Alexandria database"}, "values": {"unscreened_plasma_energy_of_free_electrons_eV": 2.75, "least_unscreened_plasma_energy_over_polarisations_eV": 2.24, "polarisation_of_plasmon_and_onset": "along a", "lowest_plasmon_eV": 11.38, "interband_onset_eV": null, "reflectance_percent": {"450 nm": 24, "550 nm": 22, "633 nm": 22, "650 nm": 24}, "permittivity_at_633_nm": {"ε1": 2.5, "ε2": 5.1}, "dip_in_reflectance": {"wavelength_nm": 500, "reflectance_percent": 19}, "interband_ε2": {"0.5 eV": 24, "0.75 eV": 13, "1 eV": 10, "1.25 eV": 7.2, "1.5 eV": 7.9, "2 eV": 4.6, "3 eV": 3.9, "5 eV": 9.5}, "colour_CIELAB": {"L*": 53, "a*": 3, "b*": -3, "C*": 5}, "sunlight_absorbed_by_an_opaque_piece_percent": 64, "daylight_through_a_10_nm_film_percent": 68, "width_of_hyperbolic_range_eV": 0.0, "absorption_of_a_small_sphere_in_water_um2_per_um3": {"400 to 700 nm": 10, "700 to 1350 nm": 13}, "mean_interband_ε2_from_800_to_2500_nm": 11}, "ground_state": {"method": "r²SCAN+rVV10", "program": "dft", "energy_above_hull_meV_per_atom": 45, "magnetic_order": "none"}, "notes_on_the_results": {"notes": ["The free electrons' plasma energy is 2.75 eV (3.5 along a, 2.2 along b and 2.3 along c). The plasmon is given for light polarised along a, where the crystal conducts best. That polarisation's ε₁ first rises through zero at 1.13 eV, but with an ε₂ of 6.9 that is too damped to count as a plasmon. The lowest zero that is sharp, or has little loss, is the plasmon at 11.38 eV.", "Up to 8 eV, the mean ε₂ of the transitions between bands has local peaks of 10 at 3.8 eV and 9.4 at 6.5 eV. For light polarised along a, the ε₂ of the transitions between bands is already over 1 at 0.3 eV, the lowest energy that is looked at, so no onset is given. A clear window, in which it stays under 1 just above the plasmon, is looked for only where the plasmon lies under 5 eV.", "At 633 nm, by axis, ε is 1.9 + 3.2i along a, 3.1 + 9.4i along b and 2.6 + 2.7i along c. Depending on the polarisation, it reflects 17% along a, 36% along b and 14% along c, a contrast of 22 points.", "Between 0.5 and 5 eV, a small sphere of it in water absorbs with its most prominent peak at 1.60 eV, where its cross-section for each volume is 21 μm² per μm³ and ε is −1.9 + 3.9i for the polarisation that absorbs most. By 5 eV that cross-section has risen further, to 40. The sphere's plasmon needs ε₁ near −3.5 and a small ε₂.", "From 0.87 eV to 1.71 eV, ε₁ is negative for one polarisation and positive for another, and that is the widest of several such stretches. But to count as hyperbolic it has to be larger in size than ε₂ in both, and no such range is 0.05 eV wide. Within that stretch it comes nearest at 0.97 eV, where ε is −5.1 + 5.7i along a, 3.7 + 4.0i along b and −9.3 + 25i along c."]}, "run_times": {"this_property": ["r²SCAN+rVV10 single point with independent-particle optics (6 atoms, 432 k-points, 131 bands, k·p interpolation between the k-points): 2.4 min on 4 vCPUs (AMD EPYC)."]}}